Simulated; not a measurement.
{"formula": "Pd6AuZn", "space_group": "C2/m", "property": "plasma frequency and Fermi velocity", "method": {"name": "r²SCAN", "program": "The DFT code and BoltzTraP2 26.3.1", "known_error": "In our tests on 28 metals, its plasma frequencies missed the measured ones by 13% in the median and were mostly too high, most of all in the magnets Fe and FeSn, at 1.7 and 2.6 times the measured."}, "notes": ["BoltzTraP2 interpolated the bands from 10804 irreducible k-points. The sums over the Fermi surface are at 300 K, without spin–orbit coupling. The plasma frequency is Drude's, unscreened. All electrons are taken to have one mean free path λ, which isn't calculated. Correlations that make electrons heavier are left out."], "structure": {"cell": {"a": 8.877, "b": 3.881, "c": 7.764, "beta": 115.89}, "sites": [["Pd", "4i", 0.2474, 0, 0.8685], ["Pd", "4i", 0.2495, 0, 0.3786], ["Pd", "4i", 0.4991, 0, 0.2598], ["Au", "2a", 0, 0, 0], ["Zn", "2c", 0, 0, 0.5]], "relaxed_in": "r²SCAN", "starting_structure": "a calculated one from the Alexandria database"}, "values": {"plasma_frequency_eV": 4.38, "rms_fermi_velocity_1e5_m_per_s": 3.36, "resistivity_times_mean_free_path_1e-16_ohm_m2": 11.9, "lowest_plasma_frequency_eV": 3.72, "highest_plasma_frequency_eV": 4.76, "resistivity_times_mean_free_path_along_best_axis_1e-16_ohm_m2": 9.87, "resistivity_times_mean_free_path_along_worst_axis_1e-16_ohm_m2": 16.3}, "ground_state": {"method": "r²SCAN", "program": "dft", "energy_above_hull_meV_per_atom": 2, "magnetic_order": "none"}, "notes_on_the_results": {"notes": ["The plasma frequency is 4.76 eV along b, 4.58 at 3° from c and 3.72 at 3° from the normal to the bc plane, with a root mean square of 4.38. On their own k-mesh, these sums have 0.98 states per eV and atom at the Fermi level.", "The resistivity times λ is 9.87 × 10⁻¹⁶ Ω m² along b, 11.1 at 4° from c and 16.3 at 4° from the normal to the bc plane, with a harmonic mean of 11.9."]}, "run_times": {"this_property": ["r²SCAN single point with band energies, 22 runs (8 atoms, 400 k-points): from 8 s (bands at 320 k-points) to 31 s (bands at 925 k-points) on 16 vCPUs, summing to 7.5 min.", "BoltzTraP2, band interpolation and Boltzmann transport, 3 runs (8 atoms, 8 bands): from 10 s (163 irreducible k-points) to 19 s (1,363 irreducible k-points) on 4 vCPUs (Intel Xeon), summing to 42 s.", "BoltzTraP2, band interpolation and Boltzmann transport, 2 runs (8 atoms, 8 bands): 43 s (3,701 irreducible k-points) and 5.3 min (10,804 irreducible k-points) on 32 vCPUs (Intel Xeon).", "Together these used 5.3 vCPU-hours."]}}